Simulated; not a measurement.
{"subject": "Segregation of Sn to the coincidence interface of Mo(110) with TiN(001)", "series": ["Guests at the coincidence interface of Mo(110) with TiN(001), in which the guest changes", "Sn at the interfaces of Mo (bcc), in which the other material or the faces that meet changes"], "method": "Plane-wave PAW r²SCAN, at a cutoff of 510 eV, with no spin–orbit coupling, zero-point energy or entropy. The periodic cell has 150 sites and one guest for every 0.84 nm² of the interface, 8.2 Å from its images. Its size is fixed, and its second interface, whose atoms are held, is 13.4 Å away across the Mo. The learned potential PET-MAD proposed forms at the interface from 26 starts. r²SCAN relaxed 7 of those forms, mostly the likeliest to be lowest. The perfect crystal, in a cell of 128 sites, was searched likewise. The starts had the guest both on sites and in holes, and an atom that it replaces goes to the perfect crystal. A guest beside a vacancy wasn't tried, and a large one may lie lower there. Nor was it tried on the sites of the TiN or inside that, where it may lie lower. Relaxations ran to 0.015 eV/Å, looser than the program's default, on 5 k-points with a Gaussian smearing of 0.25 eV. Each energy is a single point on 30 k-points, at a smearing of 0.15 eV, with a search for lower electronic states, extrapolated to no smearing. In those the program solves a few k-points and interpolates to the rest, which isn't its default, and the search's trials take a coarser mesh. The other cells' meshes are about as dense. The other methods are such single points on r²SCAN's lowest structures, scaled to their own volume of Mo: PBEsol (480 eV, lengths × 0.9932) and RPBE (480 eV, lengths × 1.008). Neighbours are an element's atoms up to 1.25 times as far as its nearest. A segregation energy is a form's energy less that of the guest's lowest form in the perfect crystal, so a negative one means that the interface binds it. Whether the guest would dissolve or precipitate isn't tested.", "known_errors": "In our tests on 6 cases at interfaces, twice the area moved the lowest segregation energy by 0.04 eV on average (8% of the mean size, and at most 0.11 eV), and the change in the work of separation by 0.07 eV on average (8% of the mean size, and at most 0.18 eV). Harder searches on other potentials found a form over 0.05 eV lower, in the bulk or at the interface, in none of 20 random cases, and on the faces in 4 of 20. None of those tests had a compound wire or SiO2. ", "lab_check": "Too few measurements could be compared to pass or fail our segregation energies at interfaces. Against the only one, a loosely measured enthalpy at Al's interface with Al₂O₃, r²SCAN bound the guest too weakly, by 57% of the measured size.", "clean_interface": {"method": "r²SCAN", "surface_cells_of_wire_and_partner": [12, 10], "angle_between_their_shortest_lattice_vectors_deg": 26.2, "wire_strain_percent": 0, "partner_principal_strains_percent": [-1.9, -4.1], "wire_thickness_A": 13.4, "partner_thickness_A": 8.8, "wire_atoms_in_a_full_layer": 12, "wire_atoms_added_at_the_interface": -2, "wires_outer_layers": [{"atoms": 10, "spacing_from_the_partners_first_layer_A": 2.15}], "pairs_across_the_interface": {"Mo-N": {"shortest_A": 2.19, "within_2.7_A": {"pairs_per_nm2": 11.9, "mean_A": 2.21}}, "Mo-Ti": {"shortest_A": 2.7, "within_3.77_A": {"pairs_per_nm2": 47.5, "mean_A": 2.96}}}, "parted_face": "The faces keep the interface's own arrangement or number of atoms, so they aren't both perfect.", "work_of_adhesion_against_a_perfect_face_J_m2": 2.2, "work_of_parting_one_layer_within_the_wire_J_m2": 5.0, "found_by": "learned potentials' searches over translations and the number of the wire's atoms, with the lowest forms relaxed in r²SCAN. The orientation and termination were chosen, and the interface was kept sharp."}, "in_the_perfect_crystal": [{"form": "in place of Mo", "r²SCAN": {"site_without_the_guest": {"neighbours": "14 Mo at a mean 2.91 Å", "Voronoi_volume_A3": 15.6}, "guest_to_neighbours_A": {"Mo": [2.8, 2.8, 2.8, 2.8, 2.8, 2.8, 2.8, 2.8, 3.14, 3.14, 3.14, 3.14, 3.14, 3.14]}, "guest_Voronoi_volume_A3": 16.5, "largest_move_of_the_host_A": 0.07, "guest_Bader_charge_e": -0.22}}], "at_the_interface": [{"form": "in place of Mo, 3.2 Å from the plane", "such_places_per_nm2": 2.37, "r²SCAN": {"site_without_the_guest": {"neighbours": "12 Mo at a mean 2.88 Å", "Voronoi_volume_A3": 16.6}, "guest_to_neighbours_A": {"Mo": [2.78, 2.78, 2.81, 2.81, 2.82, 2.87, 2.88, 2.9, 3.17, 3.22, 3.24, 3.26]}, "guest_Voronoi_volume_A3": 18.5, "largest_move_of_the_host_A": 0.33, "guest_Bader_charge_e": -0.14, "segregation_energy_eV": -0.57}}, {"form": "in place of Mo, 1.1 Å from the plane", "such_places_per_nm2": 2.37, "r²SCAN": {"site_without_the_guest": {"neighbours": "1 N at a mean 2.19 Å, 7 Mo at a mean 2.89 Å and 4 Ti at a mean 2.94 Å", "Voronoi_volume_A3": 16.6}, "guest_to_neighbours_A": {"N": [2.49], "Mo": [2.7, 2.81, 2.84, 2.92, 2.96, 2.99, 3.32], "Ti": [2.82, 2.97, 3.13, 3.24]}, "guest_Voronoi_volume_A3": 18.3, "largest_move_of_the_host_A": 0.21, "guest_Bader_charge_e": -0.28, "segregation_energy_eV": -0.33}}, {"form": "in place of Mo, 3.3 Å from the plane", "such_places_per_nm2": 2.37, "r²SCAN": {"site_without_the_guest": {"neighbours": "14 Mo at a mean 2.93 Å", "Voronoi_volume_A3": 16.1}, "guest_to_neighbours_A": {"Mo": [2.8, 2.8, 2.81, 2.84, 2.85, 2.85, 2.87, 2.88, 2.98, 3.06, 3.17, 3.21, 3.23, 3.28]}, "guest_Voronoi_volume_A3": 17.1, "largest_move_of_the_host_A": 0.12, "guest_Bader_charge_e": -0.23, "segregation_energy_eV": -0.29}}, {"form": "in place of Mo, 3.3 Å from the plane", "such_places_per_nm2": 2.37, "r²SCAN": {"site_without_the_guest": {"neighbours": "13 Mo at a mean 2.89 Å", "Voronoi_volume_A3": 15.9}, "guest_to_neighbours_A": {"Mo": [2.67, 2.72, 2.79, 2.81, 2.82, 2.83, 2.84, 3.06, 3.11, 3.12, 3.17, 3.19, 3.21]}, "guest_Voronoi_volume_A3": 17.2, "largest_move_of_the_host_A": 0.16, "guest_Bader_charge_e": -0.25, "segregation_energy_eV": -0.26}}, {"form": "in place of Mo, 3.3 Å from the plane", "such_places_per_nm2": 2.37, "r²SCAN": {"site_without_the_guest": {"neighbours": "13 Mo at a mean 2.89 Å", "Voronoi_volume_A3": 15.9}, "guest_to_neighbours_A": {"Mo": [2.74, 2.8, 2.8, 2.8, 2.82, 2.83, 2.85, 2.87, 3.13, 3.13, 3.16, 3.18, 3.22]}, "guest_Voronoi_volume_A3": 17.2, "largest_move_of_the_host_A": 0.15, "guest_Bader_charge_e": -0.26, "segregation_energy_eV": -0.21}}, {"form": "in place of Mo, 1.1 Å from the plane (the roomiest site)", "such_places_per_nm2": 2.37, "r²SCAN": {"site_without_the_guest": {"Voronoi_volume_A3": 17.2}, "guest_to_neighbours_A": {"N": [2.51], "Mo": [2.72, 2.81, 2.82, 2.98, 3.02, 3.03, 3.31], "Ti": [2.84, 2.95, 3.21, 3.22]}, "guest_Voronoi_volume_A3": 18.5, "largest_move_of_the_host_A": 0.21, "guest_Bader_charge_e": -0.28, "segregation_energy_eV": -0.17}}, {"form": "in place of Mo, 3.3 Å from the plane (the tightest site)", "such_places_per_nm2": 2.37, "r²SCAN": {"site_without_the_guest": {"neighbours": "12 Mo at a mean 2.86 Å", "Voronoi_volume_A3": 15.7}, "guest_to_neighbours_A": {"Mo": [2.67, 2.71, 2.76, 2.79, 2.8, 2.82, 2.84, 2.94, 3.1, 3.1, 3.1, 3.12]}, "guest_Voronoi_volume_A3": 16.7, "largest_move_of_the_host_A": 0.2, "guest_Bader_charge_e": -0.32, "segregation_energy_eV": -0.06}}], "lowest_form": {"segregation_energy_eV": {"r²SCAN": -0.57, "PBEsol": -0.63, "RPBE": -0.61}, "agreement": "The methods agree on the sign. In r²SCAN, PBEsol and RPBE the interface binds the guest. They span 0.06 eV, or 10% of the largest."}, "cohesion": {"method": "The cell is parted between its two materials by 13 Å of vacuum, with a dipole correction, and relaxed. The change in the work of separation is the guest's energy on the faces less that in its lowest form at the interface (Rice and Wang's measure), so a positive one strengthens it and a negative one embrittles it. This is ideal brittle parting, with no plasticity, and it matters only as far as the guest gathers there. r²SCAN relaxed 6 of the potential's forms on the faces. Some places that would also draw an added Mo atom out of the perfect crystal aren't counted for an added guest. The two materials stay joined at the cell's second interface.", "lab_check": "This sort missed its lab check, of the sign of a guest's effect on adhesion. With the guest in the lowest form that counted on either face, r²SCAN (in some cases r²SCAN+rVV10) had the right sign in 12 of 13 cases where it lowers a measured adhesion, and in 6 of 11 where it raises one (3 of 11 before we found values on oxides' faces unsound, and stopped counting them). With the guest kept on the wire's face those were 9 of 13 and 9 of 11. Most of the measurements are loose, and a bare face can be far more reactive than a real one.", "doubts": ["Some of these results are doubtful; see the notes after them."], "with_the_guest_on_the_face_of_the_wire": {"form": "in place of Mo, 0.2 Å beyond the outermost plane of the face of Mo", "r²SCAN": {"site_without_the_guest": {"neighbours": "5 Mo at a mean 2.64 Å"}, "guest_off_that_site_A": 0.48, "guest_to_neighbours_A": {"Mo": [2.91, 2.91, 2.92, 2.94, 3.1, 3.14, 3.2, 3.35]}, "largest_move_of_the_host_A": 0.18, "guest_Bader_charge_e": -0.31, "change_in_work_function_eV": 0.07, "segregation_energy_eV": -2.77}, "change_in_work_of_separation_eV_per_guest": {"r²SCAN": -2.19, "PBEsol": -2.13, "RPBE": -2.05}, "at_this_coverage": {"r²SCAN": {"J_m2": -0.42, "percent_of_the_clean_work": -14.0}}, "agreement": "The methods agree on the sign. In r²SCAN, PBEsol and RPBE it lowers the work of separation of the interface. They span 0.14 eV, or 6% of the largest."}, "with_the_guest_on_the_face_of_the_other_material": {"form": "added, 2.1 Å beyond the outermost plane of the face of TiN", "r²SCAN": {"guest_to_neighbours_A": {"N": [2.21], "Ti": [3.01, 3.02, 3.04, 3.04]}, "largest_move_of_the_host_A": 0.12, "guest_Bader_charge_e": -0.22, "change_in_work_function_eV": 0.85, "segregation_energy_eV": 0.13}, "change_in_work_of_separation_eV_per_guest": {"r²SCAN": 0.7, "PBEsol": 0.92, "RPBE": 0.73}, "at_this_coverage": {"r²SCAN": {"J_m2": 0.13, "percent_of_the_clean_work": 4.5}}, "agreement": "The methods agree on the sign. In r²SCAN, PBEsol and RPBE it raises the work of this parting, which isn't the easiest. They span 0.22 eV, or 24% of the largest."}, "notes_on_the_results": {"doubts": ["Relaxed again without the guest, the host of the form on the Mo ends in another form, 1.51 eV below the clean parted cell in r²SCAN. The guest's energies there count from that host. If it takes that form only once the guest has gone, they're too high by as much.", "So its faces are metastable, and the value of a guest that disturbs them is unsure by up to about 1.6 eV."]}}, "structure": {"about": "The lowest form at the interface, relaxed in r²SCAN, in Å, from the guest outwards. The interface is normal to z.", "cell": [[8.186, 0.0, 0.0], [1.819, 10.29, 0.0], [0.0, 0.0, 22.202]], "atoms": "Sn 0.00 0.00 0.00; Mo -1.52 1.02 2.09; Mo 2.78 -0.07 -0.17; Mo -2.80 -0.01 -0.17; Mo 0.87 -2.66 -0.19; Mo -0.95 2.65 -0.12; Mo 0.89 1.29 -2.40; Mo 1.54 -1.35 2.03; Mo -0.96 -1.31 -2.40; Mo 1.86 2.56 -0.16; Mo 1.77 -1.30 -2.37; Mo -1.83 1.27 -2.35; Mo -1.90 -2.65 -0.11; Mo 0.73 2.88 2.15; Mo -0.64 -3.30 2.09; Mo 3.26 1.20 2.03; Mo -3.22 -1.45 2.00; Ti 1.03 0.81 4.13; Ti -0.96 -1.24 4.06; N -1.04 0.81 4.19; Mo 3.61 -2.58 -0.17; N 1.10 -1.24 4.17; Mo -0.03 3.85 -2.36; Mo 3.62 1.28 -2.40; Mo -0.04 -3.89 -2.37; Mo -3.67 -1.31 -2.40; Mo -0.04 0.00 -4.61; Mo -2.90 3.29 2.15; Mo 2.93 -3.63 2.07; Mo 4.51 2.52 -0.14; Mo 0.88 5.10 -0.12; N 0.98 2.85 4.30; Mo 2.69 3.84 -2.38; Ti -1.07 2.90 4.26; Ti -3.08 0.83 4.20; N 3.08 0.82 4.22; Mo 2.69 -3.88 -2.39; Mo -2.76 3.85 -2.38; N -3.01 -1.25 4.20; Mo 2.68 0.00 -4.60; Mo -2.75 -3.88 -2.39; Mo 0.86 -2.57 -4.61; Mo -0.94 2.57 -4.61; Ti 3.15 -1.25 4.16; Mo -2.75 -0.01 -4.61; N -0.90 -3.29 4.26; Mo -1.92 5.12 -0.19; Ti 1.13 -3.33 4.20; Mo -0.80 5.05 2.13; Mo 1.77 2.57 -4.60; Mo -1.85 -2.58 -4.61; Mo 2.75 4.58 2.16; Ti 3.04 2.86 4.24; N -3.11 2.90 4.32; Ti -2.96 -3.30 4.18; N 3.18 -3.33 4.25; Mo 3.63 5.14 -0.16; Mo 3.61 -2.57 -4.59; Ti -1.01 0.79 6.31; N 1.04 0.80 6.31; N -0.96 -1.25 6.27; Ti 1.09 -1.24 6.30; Ti 0.95 4.93 4.27; N -1.09 4.96 4.30; Mo 4.52 2.56 -4.59; Mo 0.87 5.14 -4.60; Mo 0.84 1.30 -6.86; Ti 0.99 2.85 6.38; Mo -0.95 -1.28 -6.89; Ti 3.09 0.80 6.33; N -1.06 2.86 6.40; N -3.05 0.80 6.36; Ti -3.01 -1.26 6.31; Mo -1.85 5.14 -4.61; Mo 1.77 -1.32 -6.80; N 3.13 -1.25 6.33; N 2.98 4.91 4.33; Ti -0.91 -3.29 6.34; Mo -1.86 1.32 -6.85; N 1.13 -3.31 6.36; Ti -3.15 4.94 4.29; N 3.04 2.86 6.40; Ti -3.10 2.87 6.41; N -2.96 -3.31 6.33; Mo 3.60 5.14 -4.60; Mo 3.60 1.27 -6.79; Mo -3.67 -1.24 -6.80; Ti 3.17 -3.31 6.36; Mo -0.04 -3.88 -6.85; Mo -0.04 3.87 -6.86; N 0.95 4.92 6.41; Ti -1.09 4.93 6.40; Mo 2.68 -3.82 -6.79; Mo 2.66 3.88 -6.81; Mo -2.74 3.86 -6.81; Mo -2.74 -3.85 -6.86; N -1.00 0.79 8.48; Ti 1.05 0.79 8.50; Ti 2.98 4.92 6.42; Ti -0.96 -1.26 8.48; N 1.09 -1.26 8.48; N -3.14 4.92 6.41; Mo -0.02 0.01 -8.98; N 1.00 2.86 8.54; N -3.01 -1.26 8.48; Ti -1.05 2.85 8.57; N 3.09 0.79 8.52; Ti -3.06 0.79 8.54; N -0.91 -3.31 8.49; Ti 3.14 -1.26 8.52; Ti 1.14 -3.30 8.55; Mo 2.63 -0.05 -8.94; Mo 1.85 2.58 -8.96; Ti 3.05 2.84 8.56; Mo -1.89 -2.55 -8.98; Mo -2.75 0.13 -9.14; N -3.10 2.85 8.57; Mo 0.84 -2.67 -9.14; Ti -2.97 -3.30 8.50; Mo -0.96 2.65 -9.25; N 3.18 -3.31 8.53; N -1.10 4.91 8.54; Ti 0.96 4.92 8.57; Mo 3.65 -2.48 -8.94; Mo 4.44 2.58 -8.89; N 3.00 4.92 8.58; Ti -3.15 4.92 8.55; Mo 1.84 -5.11 -8.89; Mo 0.87 5.10 -9.25; N -0.95 -1.27 10.49; N 1.04 0.79 10.55; Ti -1.01 0.74 10.62; Ti 1.13 -1.21 10.67; Mo -3.75 -5.12 -8.96; Ti 0.98 2.83 10.67; Ti -0.90 -3.27 10.62; N -3.02 0.74 10.71; N -1.03 2.82 10.75; Ti -3.03 -1.32 10.67; N 3.14 -1.27 10.67; Ti 3.13 0.84 10.76; N 1.12 -3.27 10.71; N -2.95 -3.32 10.55; Ti -3.05 2.88 10.72; N 3.04 2.84 10.75; Ti 3.15 -3.37 10.76; Ti -1.07 4.93 10.67; N 0.95 4.94 10.75; Ti 2.96 4.88 10.72; N -3.13 4.92 10.75"}, "run_times": ["relaxations with the learned potential PET-MAD, which propose the guest's sites, 3 runs (128 to 150 atoms): 94 to 166 s each on 16 vCPUs (AMD EPYC, Intel Xeon).", "r²SCAN relaxation, 13 runs (128 to 150 atoms): 151 to 1,160 s each on 8 vCPUs (AMD EPYC, Intel Xeon).", "r²SCAN single point, with a search for lower electronic states, in the DFT code, 2 runs (128 to 150 atoms): 35 to 75 s each on one H200.", "r²SCAN single point, with a search for lower electronic states, in the DFT code, 2 runs (128 to 150 atoms): 487 to 787 s each on 16 vCPUs (AMD EPYC, Intel Xeon).", "PBEsol stresses of the perfect crystal, for its lattice, in the DFT code (1 atoms): 5 s on 16 vCPUs (AMD EPYC).", "PBEsol single point, with a search for lower electronic states, in the DFT code, 6 runs (128 to 151 atoms): 28 to 39 s each on one H100.", "PBEsol single point, with a search for lower electronic states, in the DFT code (128 atoms): 269 s on 16 vCPUs (AMD EPYC).", "RPBE stresses of the perfect crystal, for its lattice, in the DFT code (1 atoms): 4 s on 16 vCPUs (AMD EPYC).", "RPBE single point, with a search for lower electronic states, in the DFT code, 6 runs (128 to 151 atoms): 21 to 52 s each on one H100.", "RPBE single point, with a search for lower electronic states, in the DFT code (128 atoms): 164 s on 16 vCPUs (AMD EPYC).", "r²SCAN single point, with a search for lower electronic states, in the DFT code, 13 runs (150 to 151 atoms): 42 to 98 s each on one H100.", "PBEsol single point, with a search for lower electronic states, in the DFT code, 2 runs (150 atoms): 24 to 35 s each on one H200.", "RPBE single point, with a search for lower electronic states, in the DFT code, 2 runs (150 atoms): 24 to 41 s each on one H200.", "r²SCAN relaxation (150 atoms): 21 s on one H200.", "r²SCAN relaxation, 10 runs (150 to 151 atoms): 20 to 33 s each on one H100."]}